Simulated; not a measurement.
{"formula": "LaRu2In2B", "space_group": "P4/mmm", "property": "electric field gradients and quadrupole couplings", "method": {"name": "r²SCAN", "program": "dft", "known_error": "In our tests on 74 crystals, 83 quadrupole couplings of various elements lay typically 10% from the measured ones, and within 25% four times in five, though small ones can be far off."}, "notes": ["The gradients are for atoms at rest. Vzz is the tensor's principal value of largest size. A coupling is the size of eQVzz/h, for the isotope's tabulated quadrupole moment Q (Stone, IAEA, INDC(NDS)-0833, 2021).", "Spin–orbit coupling is left out, which can move the gradients at and beside In. In our tests it moved some heavy elements' by next to nothing, and Bi's in Bi₂Se₃ by over half."], "caution": "Some of these results are doubtful; see the notes after them.", "structure": {"cell": {"a": 4.307, "c": 6.056}, "sites": [["La", "1a", 0, 0, 0], ["Ru", "2e", 0, 0.5, 0.5], ["In", "2h", 0.5, 0.5, 0.2343], ["B", "1b", 0, 0, 0.5]], "relaxed_in": "r²SCAN", "starting_structure": "a calculated one from the Alexandria database"}, "values": {"sites": {"La": {"Vzz_1e21_V_per_m2": -9.82, "asymmetry": 0.0, "isotope": "139La", "quadrupole_coupling_size_MHz": 48.9, "highest_NQR_line_MHz": 10.5}, "Ru": {"Vzz_1e21_V_per_m2": -6.74, "asymmetry": 0.38, "isotope": "101Ru", "quadrupole_coupling_size_MHz": 75.0, "highest_NQR_line_MHz": 21.9}, "In": {"Vzz_1e21_V_per_m2": -1.87, "asymmetry": 0.0, "Vzz_axis": "along c (towards a neighbouring In)", "isotope": "115In", "quadrupole_coupling_size_MHz": 34.8, "highest_NQR_line_MHz": 5.81}, "B": {"Vzz_1e21_V_per_m2": 1.78, "asymmetry": 0.0, "isotope": "11B", "quadrupole_coupling_size_MHz": 1.75, "highest_NQR_line_MHz": 0.873}}}, "ground_state": {"method": "r²SCAN", "program": "dft", "energy_above_hull_meV_per_atom": 37, "magnetic_order": "none"}, "notes_on_the_results": {"notes": ["By Löwdin's projections, In's p orbital along the axis of Vzz holds 0.73 electrons, and the two across it 0.73 each on average. These counts move charge from anions to cations, so they compare only between sites with like neighbours, and to about 0.03 electron. In our tests an imbalance of under 0.2 electron followed the gradient poorly.", "At La, Ru and B, a coarser mesh of k-points may change the gradient by up to a quarter, or by 0.04 × 10²¹ V/m² where it is small."]}, "run_times": {"this_property": ["r²SCAN single point with electric field gradients (6 atoms, 3,528 k-points): 13 s on 16 vCPUs (AMD EPYC).", "r²SCAN single point with electric field gradients (6 atoms, 1,694 k-points): 26 s on 4 vCPUs (AMD EPYC).", "r²SCAN single point (6 atoms, 768 k-points): 15 s on 4 vCPUs (AMD EPYC).", "Together these used 6.2 vCPU-minutes."]}}